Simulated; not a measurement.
{"formula": "NaSbF4", "space_group": "P2_1/c", "property": "lattice thermal conductivity", "of": {"temperature_K": 300}, "method": {"name": "the phonons' Boltzmann equation with three-phonon, four-phonon and isotope scattering, and wave-like tunnelling between branches, on forces from r²SCAN+rVV10", "program": "The DFT code, phono3py 4.13 and FourPhonon 1.3, with our own scripts for the force constants", "known_error": "In our tests near 300 K, some in PBEsol, crystals that were too anharmonic for this method or had imaginary modes came out at 0.3 to 4 times the measured value."}, "notes": ["An element's sites are numbered in the order in which the structure lists them.", "Wavevectors q are in the reciprocal axes of the conventional cell.", "The values leave out spin–orbit coupling.", "The remaining notes are on the crystal's structure and ground state.", "The gap of a halide in r²SCAN+rVV10 is typically 25 to 35% too narrow, by our tests."], "caution": "Some of these results are doubtful; see the notes after them.", "values": {"conductivity_W_per_m_K": null}, "structure": {"cell": {"a": 7.87, "b": 5.316, "c": 8.486, "beta": 97.54}, "sites": [["Na", "4e", 0.1221, 0.2203, 0.1478], ["Sb", "4e", 0.336, 0.7366, 0.3709], ["F", "4e", 0.1221, 0.5653, 0.8488], ["F", "4e", 0.1631, 0.0353, 0.9166], ["F", "4e", 0.2623, 0.5997, 0.157], ["F", "4e", 0.394, 0.0449, 0.2332]], "relaxed_in": "r²SCAN+rVV10", "starting_structure": "a measured one from the Crystallography Open Database"}, "ground_state": {"method": "r²SCAN+rVV10", "program": "dft", "energy_above_hull_meV_per_atom": 0, "magnetic_order": "none"}, "notes_on_the_results": {"notes": ["The conductivity isn't settled, since at 300 K the calculated widths of its phonons are on average 17.2% of their frequencies, counting none as over 100%, and we trust this perturbation theory only up to 8%. The fitted force constants give no imaginary phonon.", "Much of the heat would pass by tunnelling between modes, which this method overestimates in a crystal of weakly bound layers, chains or molecules. The solution itself came to 0.65 W/(m K), as a mean over directions. That and the figures below may be far off, and count as no values. In our tests, crystals that were too anharmonic mostly came out at 0.4 to 0.9 times their measured conductivities, but CuI at 4 times. The force constants were fitted to the forces in 70 randomly displaced supercells, with Born charges found by perturbation theory with r²SCAN.", "By direction, the solution came to 0.64 W/(m K) along a, 0.65 along b and 0.68 along c, and its principal values are 0.55, 0.65 and 0.75. The lowest lies 36° from the normal to b and c. The lowest isn't settled, since much of it is tunnelling between modes, which this method overestimates across weakly bound layers or chains.", "The heat capacity is 2.46 MJ/(m³ K). In displacements as large as classical thermal motion's, the cubic forces are 21% of the harmonic ones. The strongest bonds set that figure, which says little of a loosely held atom. Over all the modes, most of which carry little heat, the phonons' widths are on average 17.2% of their frequencies. Four-phonon collisions make 29% of the scattering of those that carry the heat.", "Half of the heat is carried by phonons below 48 cm⁻¹, and nine tenths below 489, in a spectrum that reaches 575. Half is carried by free paths of over 0.67 nm, in modes that hold 3.2% of the heat capacity. Half is carried by phonons that are faster than 1.3 km/s, and half by those that live longer than 0.45 ps. These medians follow whichever modes still carry the heat, so more scattering can raise them.", "By frequency, in steps of 100 cm⁻¹ from zero, the shares of the heat are 62, 11, 7, 6, 5 and 9%. By branch, counted from the lowest at each wavevector, the first 6 carry 10, 19, 15, 5, 2 and 2%, and the other 66 together 47%.", "These are the 8 modes with the largest shares of the heat on this mesh of 225 wavevectors, each with its number of equivalent wavevectors, its frequency, speed and lifetime, and their joint share: branch 2 at q = (1/5, 0, 0), ×2, 16 cm⁻¹, 1.9 km/s, 11 ps, 4.8%; branch 3 at q = (0, 0, 1/5), ×2, 25 cm⁻¹, 3.1 km/s, 2.9 ps, 2.9%; branch 3 at q = (0, 1/9, 1/5), ×4, 30 cm⁻¹, 2.5 km/s, 2.3 ps, 2.6%; branch 1 at q = (1/5, 1/9, 0), ×4, 18 cm⁻¹, 1.7 km/s, 3.5 ps, 1.8%; branch 3 at q = (0, 1/9, 0), ×2, 20 cm⁻¹, 2.6 km/s, 2.9 ps, 1.8%; branch 3 at q = (1/5, 0, 0), ×2, 25 cm⁻¹, 2.6 km/s, 2.1 ps, 1.8%; branch 2 at q = (0, 1/9, 1/5), ×4, 19 cm⁻¹, 1.8 km/s, 2.9 ps, 1.7%; branch 2 at q = (0, 0, 1/5), ×2, 14 cm⁻¹, 1.8 km/s, 4.6 ps, 1.7%. The modes nearest Γ also stand for the longer waves that the mesh misses, so their shares, and those of the lowest frequencies, depend on the mesh. The four-phonon rates are sampled at random, so the lifetime and share of a mode that is scattered mostly that way can be far off.", "It would be 13% higher without four-phonon scattering, the same with one isotope of each element, and the same by relaxation times, which treat every collision as resisting the flow. Tunnelling between modes gives 72% of it, or 0.47 W/(m K), which is left out of the shares of the heat above. Our own correction for the longest sound waves, which phono3py's mesh samples poorly, gives 3% of the conductivity. In grains of 100 nm, whose walls scatter every phonon, it is 0.64 W/(m K), or 98% as much. That includes 0.47 W/(m K) of tunnelling, which was calculated again with the walls' scattering added to the modes' widths. Of the heat in those grains, tunnelling aside, half is carried below 51 cm⁻¹ and nine tenths below 491, and the lowest three branches carry 43%. Tunnelling isn't calculated again for the mean values without four-phonon scattering and with one isotope of each element, but is held at 0.47 W/(m K).", "By the fitted force constants, the lowest optical mode at Γ is 36 cm⁻¹, with 73% of its kinetic energy on F (32% on F2 and 15% on F3) and 25% on Sb; and the lowest mode of the waves that double the cell, at q = (0, 0, 1/2), is 20 cm⁻¹, moving the atoms mostly along b, with 49% of its kinetic energy on Sb and 42% on F (16% on F2 and 13% on F1). Under 40 cm⁻¹ the fit can be off by tens of cm⁻¹, and can hide a weak instability. A mode can be low because its atoms are heavy, so these shares needn't show which atom is held most loosely.", "At 300 K its phonons are strongly damped. Heat then also shifts their frequencies, which is left out, and can change the value by a third or more.", "In its harmonic spectrum, by frozen waves, a mode at Γ or on the zone's boundary is too soft, beside the calculation's noise, to be sure of its frequency or that it's real.", "The remaining notes are on the crystal's structure and ground state.", "Its volume ends 8% smaller than in the measured structure from which it began. The calculation leaves out thermal and zero-point expansion.", "Learned potentials relaxed some other structures of this formula and put them higher, and DFT didn't calculate them, so one may still be lower."]}, "run_times": {"this_property": ["Drawing of randomly displaced supercells: 2 s on 4 vCPUs (AMD EPYC).", "r²SCAN+rVV10 single point, 74 runs: from 8 s (72 atoms, 4 k-points) to 23 s (120 atoms, 4 k-points) on 16 vCPUs (AMD EPYC), summing to 17 min.", "r²SCAN DFPT permittivity and Born charges with their ground state (24 atoms, 32 k-points, further k-points of its own for the field's response): 19 s on 16 vCPUs (AMD EPYC).", "phono3py and FourPhonon, phonon Boltzmann transport with three-phonon scattering and randomly sampled four-phonon processes, after a fit of force constants to given forces (24 atoms, 225 three-phonon q-points): 6.3 min on 16 vCPUs (AMD EPYC).", "Together these used 6.2 vCPU-hours."]}}